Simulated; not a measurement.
{"fragment": "OSiO", "formula": "SiO2", "face": "Al₃Sc(111)", "about": "Part of a survey of atoms and small clusters of C, B, Si and P, some with N or O, which a precursor or co-reactant might leave in the thermal atomic layer deposition of Al3Sc on itself. The slab was cut from the crystal at rev-vdW-DF2's lattice (a = 4.094 Å), and is 7.3 Å thick, with its lowest 50% of atoms held and Al and Sc outermost. In rev-vdW-DF2 it had the lowest surface energy of 9 endings of 5 low-index faces that aren't polar, each in its smallest cell, at chemical potentials midway between those of the film's equilibria with its two neighbouring solids. In rev-vdW-DF2's tests of this slab with Cl, CO and an adatom, a finer k-mesh than the energies' moved an energy of adsorption by up to 0.03 eV (2.3%), a wider cell (where the site was the same) by 0.04 eV (2.8%), and more held layers by 0.11 eV (7.6%), where the percentages are of those energies' mean size.", "method": "Plane-wave PAW DFT. rev-vdW-DF2 made the structures and vibrations, from starts that learned potentials proposed, and r²SCAN+rVV10, optB88-vdW and RPBE are single points on those structures. optB88-vdW is close kin to rev-vdW-DF2, so their agreement shows little, and RPBE has no dispersion, so it binds large fragments too weakly. A star marks what is adsorbed. Each fragment is alone in its cell on a clean face, where a film that grows is crowded and rough. Energies are electronic, with no zero-point energy unless they say so. The slab is Al48Sc16, with its lowest 32 atoms held, in a cell of 1.16 nm² by 22.5 Å, with a dipole correction. Its k-mesh is 2×2 shifted for structures and 3×3 shifted for energies, which are extrapolated from a Gaussian smearing of 0.2 eV. Each energy had a search for lower electronic states. rev-vdW-DF2's also tested for a magnet, and the other methods have spin only where it found one. Free molecules and solids were relaxed in rev-vdW-DF2 too, in cells and meshes of their own, and each method has one cutoff for them and the slab. Atoms count as bonded within 1.22 times the sum of their covalent radii plus 0.1 Å, and hollows of different stacking aren't told apart. Wavenumbers are with the slab held still, so by the reduced mass the stretch of a bond to one of its atoms is too low, by up to about half where that atom is much the lighter.", "search": "The learned potential PET-MAD relaxed 112 starts, which were made by docking it at random sites. It then tried 64 changes to the lowest. Another learned potential relaxed 144 more starts. DFT relaxed 5 of the proposed structures.", "known_errors": ["Against 9 binding energies of H, O and small molecules on Ru, Rh and Ir, derived from measurements, the mean absolute error was 0.33 eV (29% of the mean size) in rev-vdW-DF2, 0.49 (43%) in r²SCAN+rVV10, 0.33 (29%) in optB88-vdW and 0.29 (25%) in RPBE. In rev-vdW-DF2, all of them were too strong. RPBE's error is mostly that of NH₃ and two alkanes, which it binds too weakly or not at all. In rev-vdW-DF2, 7 differences between them of over 0.2 eV (0.61 on average) were 25% off, and 100% had the right sign. So rev-vdW-DF2 missed our pass mark (0.2 eV and 25%, with differences under 50% off and 85% right in sign). Trends between faces are barely tested. No measured case had a halogen, a precursor or a large ligand, or was on Mo or a compound.", "No measured case had B, Si, P, a bare cluster or a C–C scission, and the error in an energy of formation grows with each atom.", "A random 75 early fragments were searched again, about three times as hard and from another seed. In rev-vdW-DF2 that found a state over 0.1 eV lower (3% of a mean formation energy) in 6 of them, by at most 0.8 eV. The larger ones among them had had about 50 to 65 starts on PET-MAD, where later ones have 112."], "formation_energy_eV": {"reaction": "2 H2O(g) + SiH4(g) → OSiO* + 4 H2(g)", "rev-vdW-DF2": -3.28, "r²SCAN+rVV10": -3.25, "optB88-vdW": -3.5, "RPBE": -2.13, "range": "1.37 eV, 45% of their mean size (0.25 eV without RPBE)", "signs": "agree"}, "in_rev-vdW-DF2": {"bonded": "O to 2 Al and 1 Sc (×2); Si to 3 Al", "bonds_to_the_slab_Å": {"O1–Al(s)": [2.0, 2.03], "O1–Sc(s)": [2.17], "Si2–Al(s)": [2.74, 2.74, 2.88], "O3–Al(s)": [2.0, 2.02], "O3–Sc(s)": [2.17]}, "own_bonds_Å": {"O1–Si2": 1.81, "Si2–O3": 1.81}, "bader_charge_e": -2.37, "bader_charges_e": {"O1": -1.73, "Si2": 1.08, "O3": -1.73}, "work_function_eV": {"clean": 4.43, "with_it": 4.4}, "d_band_centre_of_the_bonded_atoms_when_clean_eV": 1.95, "largest_move_of_a_slab_atom_Å": 0.19, "wavenumbers_cm-1": "133 172 193 263 283 314 417 490 567", "poses_and_their_eV_above_it_on_the_structures_mesh": [["O to 2 Al and 1 Sc (×2); Si to 3 Al", 0.0], ["O to 1 Al and 1 Sc; Si to 2 Al and 1 Sc; O to 2 Al and 1 Sc", 0.13], ["O to 2 Al and 1 Sc (×2); Si to 3 Al", 0.2], ["O to 1 Al and 1 Sc; Si to 1 Al and 1 Sc; O to 2 Al and 1 Sc", 0.23]], "structure_Å": "O1 0.00 0.00 1.02; Si2 -1.24 0.88 2.00; O3 -2.49 0.00 1.02; Sc(s) 1.63 -0.94 -0.07; Al(s) -1.24 -1.06 -0.14; Al(s) 0.25 1.61 -0.18; Al(s) -2.74 1.62 -0.18; Sc(s) -4.11 -0.93 -0.07"}, "run_times": ["a search for a fragment's poses with the learned potential PET-MAD (67 atoms): 219 s on 16 vCPUs (AMD EPYC).", "relaxations with a learned potential, and not DFT (67 atoms): 16 s on one shared H100.", "rev-vdW-DF2 relaxation of a slab, 6 runs (64 to 67 atoms): 17 to 88 s each on 16 vCPUs (AMD EPYC, Intel Xeon).", "rev-vdW-DF2 single point on a slab, with a search for lower electronic states, 3 runs (64 to 67 atoms): 12 to 307 s each on 16 vCPUs (AMD EPYC, Intel Xeon).", "r²SCAN+rVV10 single point on a slab, with a search for lower electronic states, 2 runs (64 to 67 atoms): 69 s each on 16 vCPUs (AMD EPYC).", "optB88-vdW single point on a slab, with a search for lower electronic states, 2 runs (64 to 67 atoms): 29 to 41 s each on 16 vCPUs (AMD EPYC, Intel Xeon).", "RPBE single point on a slab, with a search for lower electronic states, 2 runs (64 to 67 atoms): 25 to 26 s each on 16 vCPUs (AMD EPYC, Intel Xeon).", "rev-vdW-DF2 force constants of an adsorbate by finite differences in the DFT code (67 atoms): 114 s on 16 vCPUs (AMD EPYC)."]}